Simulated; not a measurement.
{"formula": "PdSiSe3", "space_group": "C2/m", "property": "relaxed structure and formation energy", "method": {"name": "r²SCAN+rVV10", "program": "dft", "known_error": "On crystals of molecules or chains in our tests, it missed measured formation enthalpies by 0.07 eV per atom and volumes by 3% on average. Its competing phases and elements may have used one too. Put on one zero, their energies agreed within 0.13 meV per atom in nine of ten, but about one magnetic run in fifty ended in another state."}, "notes": ["The hull is built from a list of measured and predicted phases of these elements, in the same method. Most of those were relaxed by a learned potential and then loosely by DFT, which in a few left the potential's cell as it was.", "In our tests the cohesive energies of 22 transition metals missed by 0.4 eV per atom on average, and a compound carries its elements' errors in proportion.", "A label such as Se1 counts that element's sites, in the structure's order.", "The formation energy is relative to fcc Pd (ferromagnetic in r²SCAN+rVV10, unlike the real metal; the moments lower that metal by about 10 meV per Pd atom), diamond Si and trigonal Se.", "Our list of phases has no other structure of this formula, so none was compared.", "The gap in r²SCAN+rVV10 is typically 20 to 30% too narrow, by our tests."], "caution": "Some of these results are doubtful; see the notes after them.", "values": {"formation_energy_eV_per_atom": -0.455, "energy_above_hull_meV_per_atom": 0, "cohesive_energy_eV_per_atom": 3.93, "band_gap_eV": 1.13, "gap_is_direct": false, "least_direct_gap_eV": 1.41, "density_g_per_cm3": 5.17, "volume_Å3_per_atom": 23.88, "magnetic_order": "none", "dimensions_of_bonding": 1, "is_polar": false, "nearest_neighbours_Å": {"Si–Se": 2.28, "Pd–Se": 2.45}, "neighbours": {"Pd": "4 Se (2 at 2.45 and 2 at 2.46 Å) [PdSe₄ square, angles 85 to 94°]", "Si": "4 Se (2 at 2.28 and 2 at 2.30 Å) [SiSe₄ tetrahedron, angles 102 to 119°]", "Se1": "2 Si at 2.30 Å (102° apart)", "Se2": "1 Si at 2.28 Å and 2 Pd at 2.46 Å", "Se3": "1 Si at 2.28 Å and 2 Pd at 2.45 Å"}, "shortest_distances_of_other_pairs_Å": {"Pd–Pd": 3.4, "Si–Si": 3.58, "Pd–Si": 3.72}, "lowest_mixture_of_other_formulas": [{"formula": "SiSe2", "space_group": "P2_1/c", "share_of_atoms": 0.6, "formation_energy_eV_per_atom": -0.504, "structure_is_by_analogy": true}, {"formula": "PdSe", "space_group": "P4_2/m", "share_of_atoms": 0.4, "formation_energy_eV_per_atom": -0.378, "structure_is_from": "the Materials Project"}], "energy_above_that_mixture_meV_per_atom": -1}, "structure": {"cell": {"a": 14.611, "b": 3.579, "c": 9.483, "beta": 105.62}, "sites": [["Pd", "4i", 0.1099, 0, 0.4717], ["Si", "4i", 0.4145, 0, 0.1965], ["Se", "4i", 0.1286, 0, 0.9604], ["Se", "4i", 0.321, 0, 0.3548], ["Se", "4i", 0.4242, 0, 0.7116]], "relaxed_in": "r²SCAN+rVV10", "before_relaxation": {"source": "a calculated one from the Alexandria database", "space_group": "C2/m", "cell": {"a": 15.601, "b": 3.621, "c": 10.241, "beta": 102.17}, "sites": [["Pd", "4i", 0.1004, 0, 0.4529], ["Si", "4i", 0.4155, 0, 0.2282], ["Se", "4i", 0.1304, 0, 0.9128], ["Se", "4i", 0.3346, 0, 0.3931], ["Se", "4i", 0.4334, 0, 0.7147]]}}, "notes_on_the_results": {"notes": ["DFT reaches this structure both by itself and after a learned potential has taken the relaxation's first steps. No distortion of lower symmetry was looked for, except any that an order of spins or orbitals brings, so the crystal may be unstable against one.", "The crystal's relaxation moved far from the starting structure.", "Through its 4 Se, Pd shares edges with 2 Pd, and corners with 4 Si. Through its 4 Se, Si shares corners with 4 Pd and 2 Si (Si–Se–Si 102°).", "The strongest bonds, judged by their lengths, form chains, and the shortest contact between those is Pd–Se at 3.55 Å.", "The SiSe₂ in the mixture lies 15 meV per atom below a measured form, which is in space group Ibam (COD 2107125).", "No moments survive from a start with parallel spins.", "The band gap is indirect, from a point near k = (0.16, 0, 0.44) to a point near k = (0.04, 0.23, 0.48). The least direct gap lies at a point near k = (0.01, 0.2, 0.5). Here k is in the reciprocal axes of the conventional cell."]}, "run_times": {"relaxation_and_ground_state": ["The learned potential PET-MAD, first guess at the structure, which DFT may not use (10 atoms): 16 s on 4 vCPUs (AMD EPYC).", "r²SCAN+rVV10 single point, 2 runs (10 atoms, spin-polarised): 15 s (60 k-points) and 16 s (40 k-points) on 4 vCPUs (AMD EPYC).", "r²SCAN+rVV10 relaxation, 2 runs (10 atoms): 11 s (180 k-points, 2 steps) and 21 s (60 k-points, 10 steps) on 16 vCPUs (AMD EPYC).", "r²SCAN+rVV10 relaxation, 2 runs (10 atoms): 18 s (24 k-points, 9 steps) and 22 s (36 k-points, 5 steps) on 4 vCPUs (AMD EPYC).", "r²SCAN+rVV10 single point with band energies, 2 runs (10 atoms, 60 k-points): 9 s (bands at 89 k-points) and 13 s (bands at 50 k-points) on 16 vCPUs (AMD EPYC).", "r²SCAN+rVV10 single point with band energies, 2 runs (10 atoms, 60 k-points): 15 s (bands at 41 k-points) and 18 s (bands at 15 k-points) on 4 vCPUs (AMD EPYC).", "Together these used 22 vCPU-minutes."]}}